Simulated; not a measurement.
{"formula": "CsSCN", "space_group": "Pnma", "property": "dielectric response", "method": {"name": "r²SCAN perturbation theory for the field, and r²SCAN+rVV10 finite displacements for the vibrations, at 0 K", "program": "dft", "known_error": "In our tests against measurements, in r²SCAN, electronic permittivities of main-group and closed-shell compounds were typically 4% too high (65 crystals), and static ones under 20 were 4% off (85, mostly measured at room temperature)."}, "notes": ["The indices and the reflectance, at normal incidence, hold well below the gap and above the vibrations, and the polarisability is by Clausius and Mossotti's relation. A single permittivity is a mean over directions, and the single index and the reflectance follow from the mean electronic permittivity. The principal indices are listed lowest first, and the birefringence is their spread.", "Tensors have x along a and y in the plane of a and b, and a Born tensor is that of the atom at its site's listed position, with a row for each direction of the field.", "The listed frequencies are harmonic, at Γ and transverse, with each degenerate set given once. Stability away from Γ wasn't calculated.", "The remaining notes are on the crystal's structure and ground state.", "The gap in r²SCAN+rVV10 is typically 20 to 30% too narrow, by our tests."], "structure": {"cell": {"a": 7.885, "b": 6.186, "c": 8.346}, "sites": [["Cs", "4c", 0.1768, 0.25, 0.1094], ["C", "4c", 0.1697, 0.25, 0.5605], ["N", "4c", 0.2845, 0.25, 0.4698], ["S", "4c", 0.0153, 0.25, 0.6906]], "relaxed_in": "r²SCAN+rVV10", "starting_structure": "a calculated one from the Materials Project"}, "values": {"static_permittivity": 5.05, "electronic_permittivity": 2.79, "ionic_permittivity": 2.25, "refractive_index": 1.67, "principal_refractive_indices": [1.58, 1.697, 1.734], "birefringence": 0.154, "reflectance_below_the_gap": 0.063, "electronic_polarisability_Å3_per_formula_unit": 9.09, "static_permittivity_tensor": [[5.69, 0, 0], [0, 4.44, 0], [0, 0, 5.02]], "electronic_permittivity_tensor": [[3.01, 0, 0], [0, 2.5, 0], [0, 0, 2.88]], "born_charges_e": [{"site": "Cs", "mean": 1.35, "tensor": [[1.32, 0, -0.22], [0, 1.38, 0], [0.1, 0, 1.37]]}, {"site": "C", "mean": 0.67, "tensor": [[1.32, 0, -1.22], [0, -0.2, 0], [-1.23, 0, 0.9]]}, {"site": "N", "mean": -1.21, "tensor": [[-1.62, 0, 0.64], [0, -0.7, 0], [0.71, 0, -1.32]]}, {"site": "S", "mean": -0.81, "tensor": [[-1.02, 0, 0.41], [0, -0.47, 0], [0.4, 0, -0.94]]}], "infrared_active_frequencies_cm-1": [52, 61, 89, 90, 96, 100, 102, 140, 147, 158, 491, 493, 505, 792, 794, 2091, 2094], "permittivity_that_each_adds": [0.01, 0.03, 0.74, 0.28, 0.48, 0.04, 0.07, 0.36, 0.13, 0.07, 0.0, 0.0, 0.0, 0.0, 0.0, 0.01, 0.02], "other_optical_frequencies_cm-1": [35, 43, 44, 44, 44, 50, 59, 77, 83, 83, 86, 98, 100, 101, 137, 141, 142, 153, 157, 492, 492, 505, 507, 507, 792, 793, 2077, 2089], "highest_polar_longitudinal_frequency_cm-1": 2112}, "ground_state": {"method": "r²SCAN+rVV10", "program": "dft", "energy_above_hull_meV_per_atom": 9, "magnetic_order": "none"}, "notes_on_the_results": {"notes": ["Of the 2.25 that the ions add to the mean permittivity, 0.74 comes from the vibration at 89 cm⁻¹ (kinetic energy 41% S, 27% Cs, 18% N and 15% C), 0.48 from that at 96 cm⁻¹ (42% S, 28% Cs, 16% N and 14% C) and 0.36 from that at 140 cm⁻¹ (74% N, 13% C and 10% Cs). The polar vibrations' mean frequency, weighted by what each adds and taken over inverse squares, is 101 cm⁻¹.", "The lowest optical vibration's kinetic energy is 86% Cs and 11% N, and the highest one's 61% C and 39% N.", "The structure's symmetry forbids piezoelectricity."]}, "run_times": {"this_property": ["r²SCAN+rVV10 finite-difference Γ-point phonons with their ground state (16 atoms, 24 k-points): 77 s on 16 vCPUs (Intel Xeon).", "r²SCAN DFPT permittivity and Born charges with their ground state (16 atoms, 24 k-points, further k-points of its own for the field's response): 12 s on 16 vCPUs (AMD EPYC).", "Together these used 24 vCPU-minutes."]}}